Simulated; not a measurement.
{"formula": "YAgTeSe", "space_group": "P2_1", "property": "band gap", "method": {"name": "HSE06, without phonons or spin–orbit coupling, but for the values that name the coupling", "program": "dft", "known_error": "In our tests on 80 compounds of Cu or Ag, HSE06 missed the measured gap by 0.35 eV on average, and was usually too narrow."}, "notes": ["The change that spin–orbit coupling makes to the gap is from HSE06 made self-consistent with it."], "values": {"band_gap_eV": 1.44, "gap_type": "direct", "valence_top_at": "Γ", "conduction_bottom_at": "Γ", "least_direct_gap_eV": 1.44, "band_gap_with_spin_orbit_eV": 1.37, "least_direct_gap_with_spin_orbit_eV": 1.37}, "structure": {"cell": {"a": 4.435, "b": 6.944, "c": 6.935, "beta": 91.11}, "sites": [["Ag", "2a", 0.0024, 0, 0.2471], ["Y", "2a", 0.2107, 0.4832, 0.2757], ["Te", "2a", 0.2921, 0.1963, 0.9476], ["Se", "2a", 0.2717, 0.7889, 0.546]], "relaxed_in": "r²SCAN+rVV10", "starting_structure": "a calculated one from the Open Quantum Materials Database"}, "ground_state": {"method": "r²SCAN+rVV10", "program": "dft", "energy_above_hull_meV_per_atom": 48, "band_gap_eV": 1.04, "band_gap_with_spin_orbit_eV": 0.99, "magnetic_order": "none"}, "run_times": {"this_property": ["HSE06 single point with band energies, 2 runs (8 atoms): 17 s (16 k-points, bands at 1 k-point) and 50 s (64 k-points, bands at 3 k-points) on 16 vCPUs (AMD EPYC).", "HSE06+SOC single point with band energies (8 atoms, 16 k-points, bands at 1 k-point): 2.2 min on 16 vCPUs (AMD EPYC).", "Together these used 53 vCPU-minutes."]}}